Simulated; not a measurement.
{"formula": "CuSeO4", "space_group": "Pnma", "property": "relaxed structure and formation energy", "method": {"name": "r²SCAN", "program": "dft", "known_error": "On oxides and halides in our tests, it missed measured formation enthalpies by 0.07 eV per atom and volumes by 1% on average. Its competing phases and elements may have used any of our builds. Put on one zero, their energies agreed within 0.13 meV per atom in nine of ten, but about one magnetic run in fifty ended in another state."}, "notes": ["A learned potential took the relaxation's first steps, and DFT finished it. No distortion of lower symmetry was looked for, except any that an order of spins or orbitals brings, so the crystal may be unstable against one.", "The hull is built from a list of measured and predicted phases of these elements, in the same method. Most of those were relaxed by a learned potential and then loosely by DFT, which in a few left the potential's cell as it was.", "In our tests the cohesive energies of 22 transition metals missed by 0.4 eV per atom on average, and a compound carries its elements' errors in proportion.", "A label such as O1 counts that element's sites, in the structure's order.", "The formation energy is relative to fcc Cu, trigonal Se and O₂ molecules.", "r²SCAN binds monovalent Cu in oxides too weakly against divalent Cu and the metal, by about 0.1 eV for each Cu atom in our test against measurement. So it makes Cu₂O unstable against CuO and Cu, though the real one is stable.", "r²SCAN can choose the wrong magnetic order, or give one to a crystal that really has none."], "caution": "Some of these results are doubtful; see the notes after them.", "structure": {"cell": {"a": 8.811, "b": 6.752, "c": 5.002}, "sites": [["Cu", "4a", 0, 0, 0], ["Se", "4c", 0.1848, 0.25, 0.4473], ["O", "4c", 0.1267, 0.25, 0.7553], ["O", "4c", 0.3773, 0.25, 0.4209], ["O", "8d", 0.1323, 0.0444, 0.2959]], "relaxed_in": "r²SCAN", "before_relaxation": {"source": "a calculated one from the Materials Project", "space_group": "Pnma", "cell": {"a": 8.836, "b": 6.709, "c": 4.977}, "sites": [["Cu", "4a", 0, 0, 0], ["Se", "4c", 0.1838, 0.25, 0.4528], ["O", "4c", 0.1287, 0.25, 0.7662], ["O", "4c", 0.3757, 0.25, 0.4184], ["O", "8d", 0.1288, 0.0422, 0.3034]]}}, "values": {"formation_energy_eV_per_atom": -0.693, "energy_above_hull_meV_per_atom": 0, "cohesive_energy_eV_per_atom": 3.66, "band_gap_eV": 1.22, "gap_is_direct": false, "least_direct_gap_eV": 1.29, "density_g_per_cm3": 4.61, "volume_Å3_per_atom": 12.4, "magnetic_order": "antiferromagnetic", "kind_of_order_is_decided_in_this_method": true, "net_moment_μB_per_formula_unit": 0.0, "dimensions_of_bonding": 3, "is_polar": false, "nearest_neighbours_Å": {"Se–O": 1.62, "Cu–O": 1.91}, "neighbours": {"Cu": "6 O (2 at 1.91, 2 at 2.04 and 2 at 2.37 Å) [CuO₆ octahedron, uneven bonds, angles 76 to 104°]", "Se": "4 O (1 at 1.62, 2 at 1.65 and 1 at 1.70 Å) [SeO₄ tetrahedron, angles 104 to 115°]", "O1": "1 Se at 1.62 Å and 2 Cu at 2.37 Å", "O2": "1 Se at 1.70 Å and 2 Cu at 2.04 Å", "O3": "1 Se at 1.65 Å and 1 Cu at 1.91 Å (Se–O–Cu 131°)"}, "shortest_distances_of_other_pairs_Å": {"Cu–Cu": 3.38}, "lowest_mixture_of_other_formulas": [{"formula": "CuSeO3", "space_group": "Pbca", "share_of_atoms": 0.833, "formation_energy_eV_per_atom": -0.789, "structure_is_from": "the Materials Project"}, {"formula": "O2", "space_group": "C2/m", "share_of_atoms": 0.167, "formation_energy_eV_per_atom": -0.028, "structure_is_from": "the Materials Project"}], "energy_above_that_mixture_meV_per_atom": -31}, "measured": ["The measured magnetic order is antiferromagnetic, in a collinear A-type pattern, at 7.2 K, by neutron diffraction, on a powder (Scharenberg and Will, Le Journal de Physique Colloques, 1971).", "The measured ordered moment of its Cu atoms is 0.9 ± 0.1 μB, at 7.2 K, by neutron diffraction, on a powder (Scharenberg and Will, Le Journal de Physique Colloques, 1971).", "The measured Néel temperature is 34 K, on a powder (Scharenberg and Will, Le Journal de Physique Colloques, 1971).", "A real order can be non-collinear, or repeat over a longer distance than any of the few arrangements that are calculated.", "An ordered moment that is measured by neutrons includes the orbital part, and in an antiferromagnet is lowered by zero-point fluctuations of the spins, while a calculated one is the spin within a sphere.", "Measured on CuSeO4 (phase not stated): formation enthalpy -114.36 kcal/mol (298 K).", "Measured on CuSeO4 (phase not stated): formation enthalpy -480.33 kJ/mol (single crystal, 298 K, solution calorimetry)."], "notes_on_the_results": {"notes": ["Through its 6 O, Cu shares edges with 2 Cu, and corners with 6 Se. Through its 4 O, Se shares corners with 6 Cu.", "Another structure of this formula, one from Alexandria in space group C2/c, lies 7 meV per atom above the crystal.", "The band gap is indirect, from Γ to a point near k = (0.2, 0.45, 0.01). The least direct gap lies at a point near k = (0, 0, 0.36). Here k is in the reciprocal axes of the conventional cell.", "Without a U, the gap in r²SCAN of a compound with moments on an open d shell can be several times too narrow."]}, "run_times": {"relaxation_and_ground_state": ["The learned potential PET-MAD, first guess at the structure, which DFT may not use (24 atoms): 13 s on 4 vCPUs (AMD EPYC).", "r²SCAN single point, 2 runs (24 atoms): 15 s (72 k-points, light settings) and 18 s (36 k-points, spin-polarised) on 4 vCPUs (AMD EPYC).", "r²SCAN single point, 22 runs (spin-polarised): from 8 s (24 atoms, 72 k-points, light settings) to 29 s (48 atoms, 36 k-points, light settings) on 16 vCPUs (AMD EPYC), summing to 6.4 min.", "r²SCAN relaxation, 2 runs (24 atoms, spin-polarised): 16 s (36 k-points, 6 steps) and 22 s (72 k-points, 8 steps) on 16 vCPUs (AMD EPYC).", "r²SCAN single point with band energies, 3 runs (24 atoms, 120 k-points, spin-polarised): from 24 s (bands at 34 k-points) to 38 s (bands at 72 k-points) on 16 vCPUs (AMD EPYC), summing to 91 s.", "Together these used 2.3 vCPU-hours."]}}